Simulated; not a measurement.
{"formula": "Er(IO3)3·2H2O", "space_group": "P-1", "property": "effective masses", "method": {"name": "r²SCAN+rVV10 without spin–orbit coupling or phonons, as the bare bands' conductivity masses, averaged over each edge's carriers at 300 K", "program": "Our DFT code and BoltzTraP2 26.3.1"}, "notes": ["A carrier's mass is the harmonic mean over directions.", "The distance to the next band is the least at one k-point, among the states within 0.1 eV of the edge.", "Spin–orbit coupling on its heavy atoms can change the masses markedly.", "Real 4f levels, which are left out, can lie within the gap, and then take the place of a band edge.", "Coordinates of k are in the reciprocal axes of the conventional cell.", "The remaining notes are on the crystal's structure and ground state.", "Er is calculated as trivalent, with its 4f electrons held in the core, so their moment and levels are left out. Its PAW file is pslibrary's, regenerated with an added f projector that was set by agreement with VASP.", "The gap in r²SCAN+rVV10 is usually too narrow, but the 4f levels that are left out, above all Pr's and Tb's, can really lie inside a wide gap, and make the real one narrower still.", "The ground state's values with spin–orbit coupling are our DFT code's without it, plus the changes that VASP finds in r²SCAN, since our DFT code can't add it with our PAW files that hold 4f electrons in the core."], "caution": "Some of these results are doubtful; see the notes after them.", "values": {"electron_mass_mₑ": 3.0, "electron_masses_by_direction_mₑ": {"at 13° from [10−1]": 1.4, "at 9° from [101]": 6.2, "at 10° from the normal to the ac plane": 7.7}, "electron_mass_within_layers_mₑ": 2.9, "electron_density_of_states_mass_mₑ": 4.9, "effective_density_of_conduction_states_at_300_K_per_cm3": 2.8e+20, "conduction_bottom_at": "near k = (0.11, 0.2, 0.11)", "distance_to_the_next_conduction_band_eV": 0.22, "hole_mass_mₑ": 7.4, "hole_masses_by_direction_mₑ": {"at 13° from [1−11]": 5.0, "at 8° from [1−1−1]": 6.6, "at 16° from [110]": 20}, "hole_mass_within_layers_mₑ": 7.8, "hole_density_of_states_mass_mₑ": 7.9, "effective_density_of_valence_states_at_300_K_per_cm3": 5.6e+20, "valence_top_at": "near k = (0.31, 0.34, 0.44)", "distance_to_the_next_valence_band_eV": 0.0}, "structure": {"cell": {"a": 7.245, "b": 7.402, "c": 9.255, "alpha": 79.38, "beta": 84.27, "gamma": 71.41}, "sites": [["Er", "2i", 0.227, 0.1597, 0.176], ["H", "2i", 0.0207, 0.5756, 0.1311], ["H", "2i", 0.1927, 0.5432, 0.2385], ["H", "2i", 0.3722, 0.2606, 0.4325], ["H", "2i", 0.3236, 0.0658, 0.4778], ["I", "2i", 0.1649, 0.7517, 0.4857], ["I", "2i", 0.2351, 0.9015, 0.865], ["I", "2i", 0.4012, 0.3464, 0.8045], ["O", "2i", 0.0774, 0.9756, 0.3514], ["O", "2i", 0.1122, 0.7237, 0.8589], ["O", "2i", 0.1349, 0.4807, 0.1785], ["O", "2i", 0.1908, 0.9178, 0.0605], ["O", "2i", 0.2105, 0.2812, 0.9304], ["O", "2i", 0.2572, 0.4342, 0.6447], ["O", "2i", 0.2852, 0.1916, 0.4136], ["O", "2i", 0.3199, 0.6042, 0.3559], ["O", "2i", 0.34, 0.82, 0.5719], ["O", "2i", 0.4841, 0.7407, 0.8829], ["O", "2i", 0.4942, 0.9015, 0.2293]], "relaxed_in": "r²SCAN+rVV10", "starting_structure": "a calculated one from the Materials Project"}, "ground_state": {"method": "r²SCAN+rVV10", "program": "our DFT code", "energy_above_hull_meV_per_atom": 0, "magnetic_order_without_4f_moments": "none"}, "notes_on_the_results": {"notes": ["HSE06 puts the conduction bottom at Γ, so the electrons' masses may differ from these."], "on_the_method": {"known_error": "We have no test on bands as narrow as its electrons' and holes', whose masses depend strongly on the functional, and whose real carriers often hop as small polarons."}}, "run_times": {"this_property": ["Our DFT code, r²SCAN+rVV10 single point with band energies, 6 runs (38 atoms, 24 k-points): from 10 s (bands at 2 k-points) to 60 s (bands at 320 k-points) on 16 vCPUs (AMD EPYC), summing to 3.5 min.", "BoltzTraP2, band interpolation and Boltzmann transport (38 atoms, 11 bands, 584 irreducible k-points): 9 s on 4 vCPUs (AMD EPYC).", "Together these used 56 vCPU-minutes."]}}